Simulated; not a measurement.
{"formula": "LiUO3", "space_group": "R3c", "property": "lattice thermal conductivity", "of": {"temperature_K": 600}, "method": {"name": "the phonons' Boltzmann equation with three-phonon, four-phonon and isotope scattering but none by spins, and wave-like tunnelling between branches, on forces from r²SCAN+U", "program": "The DFT code, phono3py 4.13 and FourPhonon 1.3, with our own scripts for the force constants", "known_error": "In our tests near 300 K, some in PBEsol, crystals that were too anharmonic for this method or had imaginary modes came out at 0.3 to 4 times the measured value."}, "notes": ["The crystal is taken as perfectly ordered, and any mixing of its elements on one kind of site, as in a solid solution, would usually lower the conductivity, and greatly if their masses differ widely.", "The forces are those of the antiferromagnetic state that was calculated, at 0 K. Heat that the spins carry is left out, and so is their scattering of phonons. That scattering would lower the lattice's part, above all where the spins are disordered. In our test at 300 K, MnF₂, MnO and MnTe, and NiO and Fe₂O₃ with a U, came out at 0.7 to 1.4 times their measured conductivities, but Cr₂O₃ at 3.4 times.", "Wavevectors q are in the reciprocal axes of the conventional cell.", "The vibrations are calculated without spin–orbit coupling, which can shift them with such heavy atoms.", "The remaining notes are on the crystal's structure and ground state.", "The ground state's moments on uranium are the spins alone, without the orbital moments that spin–orbit coupling brings. The real moments on uranium, and their order, may be quite different, or they may vanish.", "In our tests on UO₂, CeO₂ and CeF₃, the gap in r²SCAN+U was about 1 to 3 eV too narrow (against the measured gaps in Chen and Kaltsoyannis, J. Phys. Chem. C 126, 11426, 2022; Lukens et al., Chemical Science, 2023; and Itoh et al., Journal of Luminescence, 2009).", "With spin–orbit coupling a gap in r²SCAN+U is usually too narrow, so it needn't be nearer the real one than the gap without.", "r²SCAN+U can choose the wrong magnetic order, or give one to a crystal that really has none."], "caution": "Some of these results are doubtful; see the notes after them.", "values": {"conductivity_W_per_m_K": null}, "structure": {"cell": {"a": 5.431, "c": 15.048}, "sites": [["Li", "6a", 0, 0, 0], ["U", "6a", 0, 0, 0.2333], ["O", "18b", 0.0241, 0.3414, 0.3136]], "relaxed_in": "r²SCAN+U (U = 1 eV on uranium)", "starting_structure": "a calculated one from the Materials Project"}, "ground_state": {"method": "r²SCAN+U", "program": "dft", "energy_above_hull_meV_per_atom": 0, "magnetic_order": "antiferromagnetic"}, "notes_on_the_results": {"notes": ["The conductivity isn't settled, since at 600 K the calculated widths of its phonons are on average 37.6% of their frequencies, counting none as over 100%, and we trust this perturbation theory only up to 8%. Without four-phonon scattering, whose calculated rates are unsure once they are so high, the mean width would be 22.3%. The fitted force constants give no imaginary phonon.", "The solution itself came to 1.16 W/(m K), as a mean over directions. That and the figures below may be far off, and count as no values. In our tests, crystals that were too anharmonic mostly came out at 0.4 to 0.9 times their measured conductivities, but CuI at 4 times. The force constants were fitted to the forces in 142 randomly displaced supercells, with Born charges found by perturbation theory with PBEsol+U, on the crystal as relaxed in that, with a U of 4 eV on uranium.", "By direction, the solution came to 1.05 W/(m K) in the plane of a and b, and 1.39 along c.", "The heat capacity is 3.05 MJ/(m³ K). In displacements as large as classical thermal motion's, the cubic forces are 21% of the harmonic ones. The strongest bonds set that figure, which says little of a loosely held atom. Over all the modes, most of which carry little heat, the phonons' widths are on average 37.6% of their frequencies, and would be 22.3% without four-phonon scattering. Four-phonon collisions make 38% of the scattering of those that carry the heat.", "Half of the heat is carried by phonons below 86 cm⁻¹, and nine tenths below 382, in a spectrum that reaches 748. Half is carried by free paths of over 0.50 nm, in modes that hold 1.6% of the heat capacity. Half is carried by phonons that are faster than 2.6 km/s, and half by those that live longer than 0.24 ps. These medians follow whichever modes still carry the heat, so more scattering can raise them.", "By frequency, in steps of 50 cm⁻¹ from zero, the shares of the heat are 40, 12, 3, 4, 6, 7, 10, 12 and 5%, with 1% above 450. By branch, counted from the lowest at each wavevector, the first 6 carry 27, 18, 7, 1, 0 and 1%, and the other 24 together 46%.", "These are the 8 modes with the largest shares of the heat on this mesh of 1,089 wavevectors, each with its number of equivalent wavevectors, its frequency, speed and lifetime, and their joint share: branch 1 at q = (1/11, 0, 0), ×6, 18 cm⁻¹, 2.9 km/s, 13 ps, 7.8%; branch 1 at q = (0, 0, 1/3), ×2, 23 cm⁻¹, 3.1 km/s, 13 ps, 3.9%; branch 2 at q = (0, 0, 1/3), ×2, 23 cm⁻¹, 3.1 km/s, 13 ps, 3.9%; branch 1 at q = (1/11, 0, 1/3), ×6, 25 cm⁻¹, 2.5 km/s, 6.3 ps, 2.7%; branch 1 at q = (0, 1/11, 1/3), ×6, 25 cm⁻¹, 2.7 km/s, 4.8 ps, 2.5%; branch 2 at q = (0, 1/11, 1/3), ×6, 25 cm⁻¹, 2.6 km/s, 5.0 ps, 2.5%; branch 2 at q = (1/11, 0, 0), ×6, 19 cm⁻¹, 3.2 km/s, 2.7 ps, 1.9%; branch 3 at q = (0, 0, 1/3), ×2, 35 cm⁻¹, 4.6 km/s, 2.6 ps, 1.7%. The modes nearest Γ also stand for the longer waves that the mesh misses, so their shares, and those of the lowest frequencies, depend on the mesh. The four-phonon rates are sampled at random, so the lifetime and share of a mode that is scattered mostly that way can be far off.", "It would be 40% higher without four-phonon scattering, the same with one isotope of each element, and the same by relaxation times, which treat every collision as resisting the flow. Tunnelling between modes gives 64% of it, or 0.75 W/(m K), which is left out of the shares of the heat above. Our own correction for the longest sound waves, which phono3py's mesh samples poorly, gives 5% of the conductivity. In grains of 100 nm, whose walls scatter every phonon, it is 1.13 W/(m K), or 97% as much. That includes 0.75 W/(m K) of tunnelling, which was calculated again with the walls' scattering added to the modes' widths. Of the heat in those grains, tunnelling aside, half is carried below 143 cm⁻¹ and nine tenths below 387, and the lowest three branches carry 47%. With tunnelling, the conductivity within such a grain is 1.03 W/(m K) along a, 1.03 along b and 1.32 along c. Tunnelling isn't calculated again for the mean values without four-phonon scattering and with one isotope of each element, but is held at 0.75 W/(m K).", "By the fitted force constants, the lowest optical mode at Γ is 67 cm⁻¹, moving the atoms mostly along c, with 76% of its kinetic energy on Li and 15% on O; and the lowest mode of the waves that double the cell, at q = (0, 1/2, 1), is 35 cm⁻¹, with 49% of its kinetic energy on U, 40% on Li and 11% on O. Under 40 cm⁻¹ the fit can be off by tens of cm⁻¹, and can hide a weak instability. A mode can be low because its atoms are heavy, so these shares needn't show which atom is held most loosely.", "At 600 K its phonons are strongly damped. Heat then also shifts their frequencies, which is left out, and can change the value by a third or more.", "A separate calculation of its harmonic spectrum, by frozen waves, found no imaginary mode at its own wavevectors."]}, "run_times": {"this_property": ["Drawing of randomly displaced supercells: 2 s on 4 vCPUs (AMD EPYC).", "r²SCAN+U single point, 104 runs (spin-polarised): from 29 s (40 atoms, 2×2×2 k-mesh) to 87 s (50 atoms, 12 k-points) on 16 vCPUs, summing to 91 min.", "r²SCAN+U single point, 42 runs (spin-polarised): from 61 s (30 atoms, 6 k-points) to 2.4 min (40 atoms, 6 k-points) on 4 vCPUs (AMD EPYC), summing to 66 min.", "PBEsol+U single point, 5 runs (10 atoms, spin-polarised): from 8 s (50 k-points, light settings) to 45 s (7×7×7 k-mesh) on 4 vCPUs (AMD EPYC), summing to 99 s.", "PBEsol+U search for the lowest filling of the orbitals, 2 runs (10 atoms, 25 k-points, spin-polarised, light settings): 5 to 6 s each on 4 vCPUs (AMD EPYC).", "PBEsol+U relaxation (10 atoms, 108 k-points, spin-polarised, 5 steps): 52 s on 4 vCPUs (AMD EPYC).", "PBEsol+U single point with band energies, 2 runs (10 atoms, 7×7×7 k-mesh, spin-polarised): 20 s (bands at 66 k-points) and 22 s (bands at 89 k-points) on 16 vCPUs (AMD EPYC).", "PBEsol+U single point with band energies (10 atoms, 7×7×7 k-mesh, bands at 19 k-points, spin-polarised): 40 s on 4 vCPUs (AMD EPYC).", "PBEsol+U DFPT permittivity and Born charges with their ground state (10 atoms, 108 k-points, spin-polarised): 81 s on 16 vCPUs (AMD EPYC).", "phono3py and FourPhonon, phonon Boltzmann transport with three-phonon scattering and randomly sampled four-phonon processes, after a fit of force constants to given forces (10 atoms, 1,089 three-phonon q-points): 4.8 min on 16 vCPUs (Intel Xeon).", "Together these used 31 vCPU-hours."]}}